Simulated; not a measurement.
{"formula": "KScI4", "space_group": "C2/c", "property": "relaxed structure and formation energy", "method": {"name": "r²SCAN+rVV10", "program": "our DFT code"}, "notes": ["A learned potential took the relaxation's first steps, and DFT finished it. No distortion of lower symmetry was looked for, except any that an order of spins or orbitals brings, so the crystal may be unstable against one.", "The values with spin–orbit coupling rest on a further run, with no atom moved. All the others leave it out. In our tests on six compounds, our DFT code and VASP differed by 0.01 eV per atom on average in the coupling's effect on the formation energy.", "The hull is built from a list of measured and predicted phases of these elements, in the same method. Most of those were relaxed by a learned potential and then loosely by DFT, which in a few left the potential's cell as it was.", "In our tests the cohesive energies of 22 transition metals missed by 0.4 eV per atom on average, and a compound carries its elements' errors in proportion.", "A label such as I1 counts that element's sites, in the structure's order.", "The formation energy is relative to bcc K, hcp Sc (ferromagnetic in r²SCAN+rVV10, unlike the real metal; the moments lower that metal by about 40 meV per Sc atom) and solid I₂.", "Our list of phases has no other structure of this formula, so none was compared.", "The gap of a halide in r²SCAN+rVV10 is typically 25 to 35% too narrow, by our tests.", "With spin–orbit coupling a gap in r²SCAN+rVV10 is usually too narrow, so it needn't be nearer the real one than the gap without."], "values": {"formation_energy_eV_per_atom": -1.461, "energy_above_hull_meV_per_atom": 61, "cohesive_energy_eV_per_atom": 3.29, "band_gap_eV": 2.56, "gap_is_direct": false, "least_direct_gap_eV": 2.61, "density_g_per_cm3": 3.32, "volume_Å3_per_atom": 49.32, "magnetic_order": "none", "formation_energy_with_spin_orbit_eV_per_atom": -1.444, "band_gap_with_spin_orbit_eV": 2.28, "least_direct_gap_with_spin_orbit_eV": 2.32, "dimensions_of_bonding": 3, "is_polar": false, "nearest_neighbours_Å": {"Sc–I": 2.81, "K–I": 3.42}, "neighbours": {"K": "6 I (2 at 3.42, 2 at 3.47 and 2 at 3.68 Å)", "Sc": "6 I (2 at 2.81, 2 at 2.92 and 2 at 2.94 Å) [ScI₆ octahedron, angles 85 to 96°]", "I1": "2 Sc at 2.92 and 2.94 Å (95° apart) and 1 K at 3.68 Å", "I2": "1 Sc at 2.81 Å and 2 K at 3.42 and 3.47 Å"}, "lowest_mixture_of_other_formulas": [{"formula": "ScI3", "space_group": "R-3", "share_of_atoms": 0.667, "formation_energy_eV_per_atom": -1.437, "structure_is_by_analogy": true}, {"formula": "KI", "space_group": "Fm-3m", "share_of_atoms": 0.333, "formation_energy_eV_per_atom": -1.693, "structure_is_from": "the Materials Project"}], "energy_above_that_mixture_meV_per_atom": 61}, "structure": {"cell": {"a": 10.692, "b": 16.177, "c": 7.373, "beta": 111.84}, "sites": [["K", "4e", 0, 0.2502, 0.25], ["Sc", "4e", 0, 0.9301, 0.25], ["I", "8f", 0.1627, 0.061, 0.1672], ["I", "8f", 0.1812, 0.1902, 0.7189]], "relaxed_in": "r²SCAN+rVV10", "before_relaxation": {"source": "a calculated one from the Alexandria database", "space_group": "C2/c", "cell": {"a": 10.487, "b": 17.285, "c": 7.496, "beta": 108.53}, "sites": [["K", "4e", 0, 0.234, 0.25], ["Sc", "4e", 0, 0.9331, 0.25], ["I", "8f", 0.1623, 0.056, 0.148], ["I", "8f", 0.1834, 0.1804, 0.7086]]}}, "notes_on_the_results": {"notes": ["Through its 6 I, Sc shares edges with 2 Sc. That count leaves out K.", "No moments survive from a start with parallel spins.", "The band gap is indirect, from Γ to the zone-boundary point k = (0.5, 0.5, −0.5). The least direct gap lies at Γ. Here k is in the reciprocal axes of the conventional cell."], "on_the_method": {"known_error": "On compounds with a large volume per atom in our tests, it missed measured formation enthalpies by 0.06 eV per atom and volumes by 1.7% on average. Its competing phases and elements may have used any of our builds. Put on one zero, their energies agreed within 0.13 meV per atom in nine of ten, but about one magnetic run in fifty ended in another state."}}, "run_times": {"relaxation_and_ground_state": ["The learned potential PET-MAD, first guess at the structure, which DFT may not use (12 atoms): 9 s on 4 vCPUs (AMD EPYC).", "Our DFT code, r²SCAN+rVV10 single point, 2 runs (12 atoms): 16 s (12 k-points) and 51 s (20 k-points, spin-polarised) on 4 vCPUs (Intel Xeon).", "Our DFT code, r²SCAN+rVV10 relaxation, 2 runs (12 atoms): 7 s (75 k-points, 2 steps) and 21 s (20 k-points, 7 steps) on 16 vCPUs.", "Our DFT code, r²SCAN+rVV10 single point with band energies, 4 runs (12 atoms, 3×3×3 k-mesh): from 8 s (bands at 51 k-points) to 21 s (bands at 25 k-points) on 16 vCPUs, summing to 58 s.", "Our DFT code, r²SCAN+rVV10+SOC single point with band energies, 2 runs (12 atoms, 12 k-points): 24 s (with a search for the band edges over many further k-points) and 28 s (bands at 11 k-points) on 16 vCPUs (Intel Xeon).", "Together these used 42 vCPU-minutes."]}}